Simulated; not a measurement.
{"property": "adsorption energy", "adsorbate": "AlCl3", "adsorbate_name": "aluminium trichloride", "adsorbate_formula": "AlCl3", "surface": "bare IrO₂(110)", "series": ["Adsorption of the methylaluminium chlorides on bare IrO₂(110), changing the number of Cl", "Adsorption of compounds of Al on bare IrO₂(110), changing the ligands", "Adsorption of AlCl3 on the bare (110) faces of rutile oxides, changing the metal"], "definition": "The energy of the slab with one adsorbate, less those of the relaxed clean slab and the free adsorbate, so that a negative one means binding. It has no zero-point, thermal or spin–orbit term.", "method": "Plane-wave PAW DFT, with a dipole correction and Gaussian smearing of 0.2 eV, extrapolated to none. r²SCAN+rVV10 relaxed the slabs at a cutoff of 570 eV with a shifted 2×2 mesh, and their energies are single points with a Γ-centred 3×3 mesh. rev-vdW-DF2 and vdW-DF2 each relaxed the lowest structure and its references again, with no search of its own (so a looser form may be lower in it) and with the slab scaled to its own lattice, at 510 eV (570 for vdW-DF2). The free adsorbate is in a box, at Γ with 0.01 eV of smearing. The DFT code's cutoffs are the middle of a smooth edge, and its single points have its search for lower electronic states. The slab's runs have no spin.", "slab": "The slab was cut from the bulk crystal, with 3 trilayers. The lowest is held at the bulk's places. Its cell has 72 O and 36 Ir, and one adsorbate on one side, which is 0.83 per nm².", "search": "The learned potential PET-MAD with D3 and another learned potential proposed poses from 208 starts and 48 further moves. DFT took a few steps in 9 trials, and went on to relax 4. The search was for the whole molecule, and didn't look for its reactions, whose products may lie much lower. Starts were put in contact, so a barrier may lie between the gas and a structure here.", "known_errors": "Against 5 measured energies of small molecules on RuO₂, IrO₂ and TiN, r²SCAN+rVV10 failed our check. It missed them by 0.47 eV on average (41% of their mean), mostly binding too strongly. The other methods' errors in the energies were 31% in rev-vdW-DF2, 17% in vdW-DF2 and 36% in RPBE. None of those adsorbates had Al or Cl. Against the RPA on its own structures, on Cu, Ru, Mo and TiN, r²SCAN+rVV10 bound molecules more strongly by 0.42 eV on average (44%, in 38 cases), and atoms and radicals by 0.45 eV (12%, in 17). rev-vdW-DF2 did so by 21% and 13%. In 70 random cases, two searches that were at least as thorough as this one differed by over 0.05 eV in five (by up to 1.2 eV, or about 50%), and in a sixth only one of them found a minimum with the molecule whole. So a lower structure is missed in a few per cent or more. In 25 cases, 1.3 to 2 times the area moved the energy by 0.02 eV on average (1%), and 0.19 at most. On ten metallic faces two more held layers moved CO's and O's energies by 0.06 eV on average (2%), and by 0.13 at most.", "notes": ["This thin slab shears by about 0.2 Å across its rows, which a thick one may not.", "The energies count from a single molecule, but its vapour can be largely dimers or larger clusters, from which it would bind less strongly."], "doubts": ["Some of these results are doubtful; see the notes after them."], "adsorption_energy_eV": {"r²SCAN+rVV10": -4.27, "rev-vdW-DF2": -3.77, "vdW-DF2": null}, "why_null": {"vdW-DF2": "It didn't keep this form in that functional. It is split into AlCl2 (bonded to the surface's Ir and O) and Cl (bonded to the surface's Ir). Within the adsorbate 1 Al–Cl bond opened."}, "agreement": "The 2 functionals agree on the sign. They span 0.50 eV, or 12% of r²SCAN+rVV10's value.", "the_same_from_half_of_Al2Cl6_eV": {"r²SCAN+rVV10": -3.55, "rev-vdW-DF2": -3.14, "vdW-DF2": null}, "in_r²SCAN+rVV10": {"geometry": {"about": "A bond here is a distance within 0.4 Å of the sum of two covalent radii, or 0.3 Å with H.", "binding": "2 of its Cl are each bonded to 1 Ir of the surface; its Al is bonded to 2 O of the surface.", "bonds_to_the_surface": {"adsorbate Cl (which had bonds to 1 Al) to surface Ir (which had 5 O among its neighbours)": {"ang": [2.31, 2.36], "bond_index_ICOBI": [0.53, 0.45]}, "adsorbate Al (which had bonds to 3 Cl) to surface O (which had bonds to 2 Ir)": {"ang": [1.86], "bond_index_ICOBI": [0.51]}, "adsorbate Al (which had bonds to 3 Cl) to surface O (which had bonds to 3 Ir)": {"ang": [2.0], "bond_index_ICOBI": [0.36]}}, "height_of_its_lowest_Al_over_the_outermost_O_ang": 0.96, "its_most_changed_bonds_free_and_adsorbed_ang": {"Al–Cl": [[2.066, 2.551], [2.066, 2.263], [2.066, 2.094]]}, "angles_free_and_adsorbed_deg": {"at its bonded Al": [[120.0, 120.0, 120.0], [87.5, 93.5, 109.3]]}, "largest_move_in_the_slab_but_for_H_ang": {"O": 0.23}, "shortest_distance_to_its_periodic_images_ang": 8.69}, "parts_of_the_energy_eV": {"straining_the_slab": 0.85, "straining_the_adsorbate": 3.09, "joining_the_two_in_those_shapes": -8.21}, "rVV10's_term_within_the_whole_eV": -0.54, "bader_charges_e": {"net_on_the_adsorbate's_atoms": 0.61, "at_its_closest_bonds_before_and_after": {"adsorbate Cl (which had bonds to 1 Al)": [-0.81, -0.51], "surface Ir (which had 5 O among its neighbours)": [1.64, 1.67], "surface O (which had bonds to 2 Ir)": [-0.81, -1.17], "adsorbate Al (which had bonds to 3 Cl)": [2.44, 2.51]}}, "dipole_of_the_free_adsorbate_debye": 0.0, "work_function_clean_and_covered_eV": [6.08, 6.63], "d_band_centre_of_the_clean_site_from_the_fermi_level_eV": {"Ir": -1.92}, "vibrations": {"about": "Harmonic and unscaled. The slab is fixed but for atoms bonded to the adsorbate (unless 6.5 or more times as heavy as their partner), so some modes are partly the slab's. The zero-point change is with all of it fixed. The adsorbed list has only modes with over 12% of their kinetic energy on the adsorbate, so it may lack the Al–O stretching against the surface, in which mostly the slab's lighter atom moves. Modes against the surface are rough, and those under 100 cm⁻¹ aren't listed.", "free_per_cm": [626, 624, 385, 200, 146, 145], "adsorbed_per_cm": [613, 593, 543, 408, 384, 354, 342, 289, 230, 224, 192, 181, 171, 155, 139, 121, 106], "change_of_zero_point_energy_on_adsorption_eV": 0.04}, "other_relaxed_structures": [{"binding": "2 of its Cl are each bonded to 1 Ir of the surface; its Al is bonded to 1 Ir and 3 O of the surface.", "closest_bonds": ["adsorbate Cl (which had bonds to 1 Al) to surface Ir (which had 5 O among its neighbours), 2.32 Å", "adsorbate Cl (which had bonds to 1 Al) to surface Ir (which had 5 O among its neighbours), 2.32 Å"], "energy_from_the_same_zero_eV": -4.23}, {"binding": "2 of its Cl are each bonded to 1 Ir of the surface; its Al is bonded to 1 O of the surface.", "closest_bonds": ["adsorbate Cl (which had bonds to 1 Al) to surface Ir (which had 5 O among its neighbours), 2.35 Å", "adsorbate Al (which had bonds to 3 Cl) to surface O (which had bonds to 2 Ir), 1.80 Å"], "energy_from_the_same_zero_eV": -4.19}], "structure": {"about": "In Å, from the slab's nearest atom, with z along the outward normal.", "cell_ang": [[11.395, 0.0, 0.0], [-4.374, 10.522, 0.0], [0.0, 0.0, 30.0]], "adsorbate": ["Al 0.17 -1.63 0.88", "Cl 0.92 -4.06 1.08", "Cl -1.96 -2.37 1.07", "Cl 0.90 -1.12 2.77"], "nearest_atoms_of_the_slab": ["O 0.00 0.00 0.00", "O 0.24 -2.30 -1.00", "Ir 0.88 -4.23 -1.22", "Ir -1.79 -2.47 -1.28", "O 2.65 -1.57 -0.11", "Ir 1.39 -0.68 -1.31", "O -2.42 -0.59 -1.28", "O 2.87 -4.11 -1.24", "O -3.78 -2.61 -1.37", "O -1.11 -4.35 -1.28", "O 1.53 -6.12 -1.29", "O -3.51 -5.10 -0.10", "O -0.87 -6.86 -0.10", "Ir -1.34 1.02 -1.24", "O 0.02 0.17 -2.47", "Ir -4.40 -0.72 -1.37"]}}, "as_the_other_functionals_relaxed_it": {"rev-vdW-DF2": {"lattice_longer_by_percent": 0.6, "bond_from_its_Cl_to_Ir_ang": 2.32}}, "orbital_levels_from_the_vacuum_eV": {"about": "An empty level within 1.2 eV of the vacuum is left out.", "r²SCAN+rVV10": {"free_adsorbate": {"highest_filled": -8.32, "lowest_empty": -1.8}}}, "notes_on_the_results": {"doubts": ["It counts as whole, but has 1 Al–Cl bond stretched by over 18%, and so has gone part of the way to a reaction."]}, "runs_below": "They are those on the slab with its adsorbate, and any that ran out of memory. The references' had like inputs, and are left out with their warnings. The first steps were stopped after six on purpose, which the DFT code can call a failure.", "run_times": ["relaxations with a learned potential, and not DFT (112 atoms): 10 s on one shared H100.", "search for poses with the learned potential PET-MAD-S 1.6.0 and D3 (112 atoms): 942 s on 16 vCPUs (AMD EPYC).", "r²SCAN+rVV10 first steps from several poses in the DFT code, 3 runs (112 atoms): 306 to 1,069 s each on 8 vCPUs (AMD EPYC).", "r²SCAN+rVV10 relaxation, 3 runs (112 atoms): 253 to 394 s each on 8 vCPUs (AMD EPYC, Intel Xeon).", "r²SCAN+rVV10 forces at displaced structures, for vibrations, in the DFT code (112 atoms): 6,148 s on 8 vCPUs (AMD EPYC).", "r²SCAN+rVV10 single point, 3 runs (112 atoms): 410 to 522 s each on 16 vCPUs (AMD EPYC).", "rev-vdW-DF2 relaxation (112 atoms): 251 s on 8 vCPUs (Intel Xeon).", "rev-vdW-DF2 single point (112 atoms): 81 s on 16 vCPUs (Intel Xeon).", "vdW-DF2 relaxation (112 atoms): 403 s on 8 vCPUs (AMD EPYC).", "vdW-DF2 single point (112 atoms): 193 s on 16 vCPUs (Intel Xeon)."]}